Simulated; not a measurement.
{"formula": "Mo2FeNi3", "space_group": "P6_3/mmc", "property": "relaxed structure and formation energy", "method": {"name": "r²SCAN", "program": "dft", "known_error": "On magnetic metals in our tests, it missed measured formation enthalpies by 0.08 eV per atom and volumes by 2% on average. Its competing phases and elements may have used any of our builds. Put on one zero, their energies agreed within 0.13 meV per atom in nine of ten, but about one magnetic run in fifty ended in another state."}, "notes": ["A learned potential took the relaxation's first steps, and DFT finished it. No distortion of lower symmetry was looked for, except any that an order of spins or orbitals brings, so the crystal may be unstable against one.", "The hull is built from a list of measured and predicted phases of these elements, in the same method. Most of those were relaxed by a learned potential and then loosely by DFT, which in a few left the potential's cell as it was.", "In our tests the cohesive energies of 22 transition metals missed by 0.4 eV per atom on average, and a compound carries its elements' errors in proportion.", "The states at the Fermi level are averaged over about 0.1 eV.", "The formation energy is relative to bcc Mo, ferromagnetic bcc Fe and ferromagnetic fcc Ni.", "Our list of phases has no other structure of this formula, so none was compared.", "r²SCAN puts the magnetic metals Cr, Fe and Co too low in energy beside many of their compounds, so one that has been made can seem unstable, most of all where that element is among its competing phases. In our tests, the formation energies of CoSb, Co₂P, Zr₂Co, HfCo₂, FeGe, FeSi and Cr₃Si lay about 0.1 to 0.2 eV per atom above measured ones, but those of Pt's alloys with Cr or Fe (CrPt₃, FePt, FePt₃ and Fe₃Pt) lay about as far below.", "r²SCAN can give a metal moments that are too large, or that the real one lacks, and can choose the wrong order."], "values": {"formation_energy_eV_per_atom": -0.003, "energy_above_hull_meV_per_atom": 84, "cohesive_energy_eV_per_atom": 4.98, "band_gap_eV": 0.0, "states_at_fermi_level_per_eV_per_atom": 0.61, "unenhanced_sommerfeld_coefficient_mJ_per_K2_per_mol_of_atoms": 1.45, "density_g_per_cm3": 9.5, "volume_Å3_per_atom": 12.35, "magnetic_order": "ferromagnetic", "kind_of_order_is_decided_in_this_method": true, "net_moment_μB_per_formula_unit": 5.75, "dimensions_of_bonding": 3, "is_polar": false, "nearest_neighbours_Å": {"Ni–Ni": 2.32, "Fe–Ni": 2.35, "Mo–Mo": 2.71}, "neighbours": {"Mo": "4 Mo (1 at 2.71 and 3 at 2.95 Å), 9 Ni at 2.75 Å and 3 Fe at 2.80 Å", "Fe": "6 Ni at 2.35 Å and 6 Mo at 2.80 Å [icosahedron]", "Ni": "4 Ni (2 at 2.32 and 2 at 2.45 Å), 2 Fe at 2.35 Å and 6 Mo at 2.75 Å [icosahedron]"}, "shortest_distances_of_other_pairs_Å": {"Fe–Fe": 3.76}, "lowest_mixture_of_other_formulas": [{"formula": "FeNi3", "space_group": "Pm-3m", "share_of_atoms": 0.667, "formation_energy_eV_per_atom": -0.13, "structure_is_from": "the Materials Project"}, {"formula": "Mo", "share_of_atoms": 0.333}], "energy_above_that_mixture_meV_per_atom": 84}, "structure": {"cell": {"a": 4.773, "c": 7.511}, "sites": [["Mo", "4f", "1/3", "2/3", 0.0693], ["Fe", "2a", 0, 0, 0], ["Ni", "6h", 0.8286, 0.6572, 0.25]], "relaxed_in": "r²SCAN", "before_relaxation": {"source": "a calculated one from the Alexandria database", "space_group": "P6_3/mmc", "cell": {"a": 4.735, "c": 7.712}, "sites": [["Mo", "4f", "1/3", "2/3", 0.0661], ["Fe", "2a", 0, 0, 0], ["Ni", "6h", 0.8302, 0.6604, 0.25]]}}, "run_times": {"relaxation_and_ground_state": ["The learned potential PET-OMat, first guess at the structure, which DFT may not use (12 atoms): 9 s on 4 vCPUs (AMD EPYC).", "r²SCAN single point, 7 runs (12 atoms): from 14 s (320 k-points, light settings) to 37 s (384 k-points, spin-polarised, light settings) on 4 vCPUs, summing to 3.1 min.", "r²SCAN single point, 7 runs (spin-polarised): from 12 s (24 atoms, 160 k-points, light settings) to 66 s (24 atoms, 256 k-points, light settings) on 16 vCPUs, summing to 3.8 min.", "r²SCAN relaxation, 3 runs (spin-polarised): from 17 s (12 atoms, 320 k-points, 7 steps) to 77 s (24 atoms, 144 k-points, 8 steps) on 16 vCPUs (AMD EPYC), summing to 2.1 min.", "r²SCAN single point with band energies (12 atoms, 847 k-points, bands at 138 k-points, spin-polarised): 44 s on 16 vCPUs (Intel Xeon).", "Together these used 2.0 vCPU-hours."]}}